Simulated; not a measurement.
{"formula": "K2Ca2(CO3)3", "space_group": "R3", "property": "piezoelectric response", "method": {"name": "r²SCAN, from the Berry phases and stresses of strained cells, the Born charges and the vibrations at Γ, at 0 K", "program": "dft", "known_error": "In our tests of r²SCAN on three crystals like wurtzite, d₃₃ was 2 to 20% from the measured one, and a soft crystal's coefficients, or those whose electrons' and atoms' parts largely cancel, can be much further off."}, "notes": ["The coefficients are the independent ones of one domain, in Voigt's notation, with x along a and y in the plane of a and b. e is for a held strain, and d for a free crystal. Both change sign in the inverted crystal.", "The remaining notes are on the crystal's structure and ground state.", "The gap in r²SCAN is typically 20 to 30% too narrow, by our tests."], "caution": "Some of these results are doubtful; see the notes after them.", "structure": {"cell": {"a": 13.024, "c": 8.598}, "sites": [["K", "3a", 0, 0, 0], ["K", "9b", 0.0175, 0.4361, 0.7522], ["Ca", "3a", 0, 0, 0.4236], ["Ca", "9b", 0.0603, 0.6033, 0.3038], ["C", "9b", 0.141, 0.668, 0.9262], ["C", "9b", 0.1945, 0.474, 0.4108], ["O", "9b", 0.0042, 0.7286, 0.1714], ["O", "9b", 0.0364, 0.2404, 0.7752], ["O", "9b", 0.0735, 0.8538, 0.3718], ["O", "9b", 0.1615, 0.0673, 0.6064], ["O", "9b", 0.1623, 0.0836, 0.2345], ["O", "9b", 0.2013, 0.7453, 0.515]], "relaxed_in": "r²SCAN", "starting_structure": "a measured one from the Crystallography Open Database"}, "values": {"largest_longitudinal_e_C_per_m2": 0.45, "largest_longitudinal_d_pC_per_N": 15.6, "largest_shear_d_pC_per_N": 31.3, "size_of_hydrostatic_d_pC_per_N": 0.6, "largest_longitudinal_g_mV_m_per_N": 184, "largest_thickness_coupling_k2_percent": 3.9, "largest_shear_thickness_coupling_k2_percent": 16.1, "largest_clamped_film_e31f_C_per_m2": 0.7, "largest_harvesting_figure_GPa": 6.6, "e_C_per_m2": {"e11": -0.43, "e14": 0.02, "e15": 0.02, "e22": -0.1, "e31": 0.0, "e33": -0.09}, "d_pC_per_N": {"d11": -15.1, "d14": -5.2, "d15": 1.6, "d22": -3.8, "d31": 0.6, "d33": -1.7}, "elastic_constants_GPa": {"C11": 69.4, "C12": 38.9, "C13": 38.8, "C33": 79.6, "C44": 27.1, "C14": -5.0, "C15": -0.6}}, "ground_state": {"method": "r²SCAN", "program": "dft", "energy_above_hull_meV_per_atom": 7, "magnetic_order": "none"}, "notes_on_the_results": {"notes": ["The longitudinal e is largest in size along (x, y, z) = (0.57, 0.82, 0.00), at +0.45 C/m². Of that, −0.12 comes from the electrons with the atoms held, and +0.57 from the atoms' shifts.", "A plate's most nearly longitudinal thickness vibration has a coupling k² of up to 3.9%, with the plate's normal along (x, y, z) = (0.57, 0.82, 0.03). Along it, the static permittivity with the cell held is 8.0, and the stiffness against stretching is 69 GPa. A shear thickness vibration's k² is up to 16.1%, with the normal along (x, y, z) = (0.08, 0.99, 0.11). Its motion is along (x, y, z) = (0.99, −0.09, 0.05), with an e of 0.44 C/m² in size and a stiffness at zero field of 14.2 GPa. The static permittivity along that normal is 8.0.", "In a film that its substrate holds in the plane, the transverse coefficient e₃₁,f, which is the charge on its faces for a stretch in the plane, is up to 0.70 C/m² in size, with the film's normal along (x, y, z) = (0.57, 0.82, 0.00). With that normal, e₃₁,f is −0.70 C/m² for a stretch along (x, y, z) = (0.82, −0.57, −0.04), against −0.25 for one across that. Of the −0.70, +0.20 comes from the electrons with the atoms held, and −0.90 from the atoms' shifts. The harvesting figure e₃₁,f²/ε is up to 6.6 GPa, with the normal along (x, y, z) = (0.57, 0.82, 0.00), where the film's relative permittivity is 8.3.", "In size, the largest longitudinal d is 15.6 pC/N, along (x, y, z) = (0.57, 0.82, 0.05). The largest voltage coefficient g of a plate with electrodes on its faces, which is d over the free crystal's permittivity, both along its normal, is 184 mV m/N, along (x, y, z) = (0.57, 0.82, 0.06). The largest shear coefficient of any cut is 31.3 pC/N in size, with the field along (x, y, z) = (0.08, 0.99, 0.08), and the shear in a plane that contains the field. The hydrostatic coefficient, which is the polarisation that an equal pressure on all sides gives, is 0.6 pC/N in size. For a field along the polar axis, in whichever sense gives the larger result, the least of the three principal strain coefficients is −0.6 pC/N. That is no further from zero than its error of 0.8 pC/N, so its sign isn't settled."]}, "run_times": {"this_property": ["r²SCAN DFPT Γ-point phonons, permittivity and Born charges with their ground state (32 atoms, 3×3×3 k-mesh, further k-points of its own for the field's response): 99 s on 16 vCPUs (Intel Xeon).", "r²SCAN single point with Berry-phase polarisation (32 atoms, 3×3×3 k-mesh): 23 s on 4 vCPUs (Intel Xeon).", "r²SCAN single point with Berry-phase polarisation, 4 runs (32 atoms, 3×3×3 k-mesh): 11 to 28 s each on 16 vCPUs, summing to 68 s.", "Together these used 46 vCPU-minutes."]}}